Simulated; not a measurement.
{"formula": "NiSe", "space_group": "R3m", "property": "band gap", "method": {"name": "HSE06, without phonons or spin–orbit coupling", "program": "dft", "known_error": "In our tests HSE06 left no gap in two magnets that are measured to have one of about 1 eV or more."}, "notes": ["The calculation keeps the crystal's symmetry, so it could miss a gap that needs orbitals or charges to order, or atoms to pair.", "The remaining notes are on the crystal's structure and ground state.", "A real form can lie above another if it is made at high pressure or temperature. DFT can also misrank two forms, as r²SCAN puts rutile above anatase, and hcp Co above bcc.", "Without a U, r²SCAN can turn an insulating sulfide or selenide with moments into a metal, as r²SCAN did GaV₄S₈ in our tests, though most such metals had no gap in HSE06 either."], "caution": "The crystal's structure or ground state is in some doubt; see the notes after the results.", "values": {"band_gap_eV": 0.0, "sizes_of_the_largest_moments_within_atomic_spheres_μB": {"Ni": 1.07}}, "structure": {"cell": {"a": 9.989, "c": 3.344}, "sites": [["Ni", "9b", 0.0849, 0.9151, 0], ["Se", "9b", 0.2204, 0.7796, 0.1458]], "relaxed_in": "r²SCAN", "starting_structure": "a calculated one from the Materials Project"}, "ground_state": {"method": "r²SCAN", "program": "dft", "energy_above_hull_meV_per_atom": 12, "band_gap_eV": 0.0, "magnetic_order": "antiferromagnetic"}, "notes_on_the_results": {"notes": ["The remaining notes are on the crystal's structure and ground state.", "The crystal lies 12 meV per atom above another structure of this formula, a measured one (COD 1538817) in space group P6_3/mmc.", "DFT often gives a metal weak moments that the real one lacks, so this one's may not be real."]}, "run_times": {"this_property": ["HSE06 single point with band energies, unfinished (12 atoms, 100 k-points, bands at 6 k-points, spin-polarised): 5.0 h on 16 vCPUs (AMD EPYC).", "PBEsol+U single point, 2 runs (12 atoms, 3×3×3 k-mesh, spin-polarised): 9 to 10 s each on 4 vCPUs (AMD EPYC).", "PBEsol+U search for the lowest filling of the orbitals (12 atoms, 3×3×3 k-mesh, spin-polarised, light settings): 72 s on 4 vCPUs (AMD EPYC).", "HSE06 single point with band energies (12 atoms, 100 k-points, bands at 6 k-points, spin-polarised): 79 min on 16 vCPUs (AMD EPYC).", "Together these used 101 vCPU-hours."]}}